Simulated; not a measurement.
{"formula": "TiNiP", "space_group": "Pnma", "property": "electric field gradients and quadrupole couplings", "method": {"name": "r²SCAN", "program": "our DFT code", "known_error": "In our tests on 74 crystals, 83 quadrupole couplings of various elements lay typically 10% from the measured ones, and within 25% four times in five, though small ones can be far off."}, "notes": ["The gradients are for atoms at rest. Vzz is the tensor's principal value of largest size. A coupling is the size of eQVzz/h, for the isotope's tabulated quadrupole moment Q (Stone, IAEA, INDC(NDS)-0833, 2021).", "The gradient at Ni is less sure than the known error says. In our repeats of gradients over 0.3 × 10²¹ V/m² that passed our other checks, our DFT code's and VASP's sizes differed by over a quarter at 17 of 48 sites of Ni and 12 of 44 of Ir, against 4% of all others."], "caution": "Some of these results are doubtful; see the notes after them.", "structure": {"cell": {"a": 6.039, "b": 3.554, "c": 6.879}, "sites": [["Ti", "4c", 0.0249, 0.25, 0.1756], ["Ni", "4c", 0.1474, 0.25, 0.5641], ["P", "4c", 0.2701, 0.25, 0.878]], "relaxed_in": "r²SCAN", "starting_structure": "a calculated one from the Materials Project"}, "values": {"sites": {"Ti": {"Vzz_1e21_V_per_m2": 1.2, "asymmetry": 0.24, "Vzz_axis": "along b", "isotope": "49Ti", "quadrupole_coupling_size_MHz": 7.15, "highest_NQR_line_MHz": 1.52}, "Ni": {"Vzz_1e21_V_per_m2": 1.83, "asymmetry": 0.03, "isotope": "61Ni", "quadrupole_coupling_size_MHz": 7.18, "highest_NQR_line_MHz": 3.59}, "P": {"Vzz_1e21_V_per_m2": 2.9, "asymmetry": 0.27}}}, "ground_state": {"method": "r²SCAN", "program": "our DFT code", "energy_above_hull_meV_per_atom": 0, "magnetic_order": "none"}, "notes_on_the_results": {"notes": ["At Ni and P, a coarser mesh of k-points may change the gradient by up to a quarter, or by 0.04 × 10²¹ V/m² where it is small.", "The remaining notes are on the crystal's structure and ground state.", "Learned potentials relaxed some other structures of this formula and put them higher, and DFT didn't calculate them, so one may still be lower."]}, "run_times": {"this_property": ["Our DFT code, r²SCAN single point with electric field gradients (12 atoms, 1,232 k-points): 14 s on 16 vCPUs (AMD EPYC).", "Our DFT code, r²SCAN single point with electric field gradients (12 atoms, 588 k-points): 17 s on 4 vCPUs (AMD EPYC).", "Together these used 4.9 vCPU-minutes."]}}